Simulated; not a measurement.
{"what": "One Xe atom of 6.8 eV hits bare Pt(111), at 30° from the normal, as an ion from a plasma would", "aimed_at": "point 20 of an evenly scattered sequence, travelling at 358° from the x axis", "series": "Other records change one of the energy, the projectile, the angle, the aim and the surface.", "method": "Born–Oppenheimer dynamics on r²SCAN forces from plane-wave PAW DFT in VASP, at a cutoff of 400 eV, with the PAW files Pt and Xe_GW, the Γ point, Gaussian smearing of 0.2 eV and no dipole correction. Our script moved the atoms by velocity Verlet, with a varying time step. The slab was relaxed in r²SCAN, to forces of 0.02 eV/Å, and starts at rest, with no thermal or zero-point motion. The Xe arrives as a neutral atom with 6.8 eV far from the surface, and stands for an ion that has been neutralised on its way in. The atoms at the slab's back are on weak springs, with friction and a mass of at least 16 daltons, so that they take up the shock as a deep solid would. Atoms over 5.5 Å to the side of the first contact have a weaker friction, which takes up what would have spread sideways, unless the projectile has touched them or they're off their sites. Spin-polarised states are tried as atoms come loose, but only for H and for those with two or more unpaired electrons when free, and not always for fast ones, which can be taken out from 1 Å beyond a bond's length. If a trial's state is lower, and the atom or group that gains the moment is loose, that gets the difference back as motion, having been pulled back by too high a state. Otherwise the difference is lost. Whatever comes clear of the slab is taken out of the cell, and its energy is corrected for the rest of its way by calculating it and the slab apart. The run ends 60 fs after the last atom had 1 eV or was on its way out, or at a limit of time or steps. It goes on for up to 510 fs after the hardest collision while a halogen, or a projectile heavier than He, is driven in and most of the energy is potential, since it may then rebound. If a bond has changed, an atom other than H is over 2 Å from its place, or the slab has gained or lost an atom, it's then relaxed with its back held, which is a sudden quench.", "surface": "The slab was cut from the bulk crystal, with 5 atomic layers. The lowest 2 are held at the bulk's places. For this impact it was repeated sideways, to 2.33 times the area. The cell is Pt₁₄₀, over 187 Å², and 9.0 Å thick. Here only 28 atoms count as its back, and the rest are free.", "known_errors": "This is one trajectory, and no yield or mean. The first collision changes smoothly with the aim and the energy, but what leaves and what damage stays can change wholly with a shift of a few tenths of an Å, as a real surface's vibrations would bring. The surface is undamaged, where one under a plasma is soon disordered. The electrons stay in their ground state, so an ion's neutralisation energy and any heating of the electrons are left out. The usual cells' sizes and frictions were tested with the learned potential NEP89 and a ZBL repulsion, on 780 impacts of Ar at 25 to 75 eV on 13 surfaces, against cells of about 800 to 1,500 atoms, which for the amorphous ones were wider but no deeper. The projectile's fate was the same in 97%, and the energy that it kept differed by a mean 0.4% of the impact's. Where either cell lost an atom off its top, both lost as many in about 70%. The counts of broken bonds differed by 28% of their mean. In r²SCAN this method passed our check against measured scattering and trapping of noble gases on Pt and W, which doesn't test damage or sputtering. For Xe of 4 to 14 eV on Pt(111), the 89 of 96 trajectories that left at the measured angles lost a mean 47% of their energy, against 53% measured at 800 K (Rettner, Barker and Bethune, Phys. Rev. Lett. 67, 2183 (1991), read off a later replot). Their mean error was 11% of the loss, and 34% of its larger changes, of which 94% had the right sign. That met the mark that we had set beforehand. Of He atoms of 8, 15 and 25 eV on W(100), in a narrower cell of 64 atoms with the c(2×2) reconstruction, 0 of 32, 4 of 32, 9 of 32 weren't reflected, which a thin slab and a short run overstate, against 1%, 6%, 20% measured (van Gorkum and Kornelsen, Radiat. Eff. 52, 25 (1980)). That met the mark that we had set beforehand.", "depths": "Depths count down from the host's top, which is the highest atom of its own elements in the slab at rest, outside any loose molecule, and are negative above that. Bonds are judged by distance.", "first_atoms_near_the_line_of_flight_in_r²SCAN": [{"atom": "Pt", "depth_Å": 0.0, "off_the_line_by_Å": 0.53, "bonded_to": "9 Pt", "its_shortest_bond_Å": 2.77, "Bader_charge_e": -0.05}, {"atom": "Pt", "depth_Å": 2.33, "off_the_line_by_Å": 0.58, "bonded_to": "12 Pt", "its_shortest_bond_Å": 2.77, "Bader_charge_e": 0.04}, {"atom": "Pt", "depth_Å": 4.62, "off_the_line_by_Å": 1.91, "bonded_to": "12 Pt", "its_shortest_bond_Å": 2.78, "Bader_charge_e": 0.02}, {"atom": "Pt", "depth_Å": 4.62, "off_the_line_by_Å": 0.71, "bonded_to": "12 Pt", "its_shortest_bond_Å": 2.77, "Bader_charge_e": 0.02}], "outcome_in_r²SCAN": "The Xe is reflected, and keeps 1.81 eV (26.6% of its energy). Nothing else leaves within 376 fs. No bond is left broken or new.", "the_trajectory_in_r²SCAN": {"fs": 376, "steps": 72, "the_projectile's_greatest_depth_Å": -1.72, "its_closest_approaches_Å": {"Pt": 2.09}, "what_came_clear": [{"what": "Xe", "through": "the top", "clear_after_fs": 316, "kinetic_energy_far_away_eV": 1.81, "degrees_from_the_normal": 29, "turned_by_degrees": 126, "cost_of_the_rest_of_its_way_when_taken_out_eV": 0.04}], "greatest_kinetic_energy_of_one_of_the_slab's_atoms_eV": {"Pt": {"in_the_trajectory": 2.98, "from_a_head-on_collision_of_two_free_atoms": 6.54}}, "where_the_energy_is_at_the_end_eV": {"the_motion_of_all_that_left": 1.81, "the_motion_of_all_that_stayed": 2.38, "potential_energy": 1.2, "taken_up_by_friction": 1.41, "lost_by_the_total's_error": -0.01}, "some_steps": {"columns": ["fs", "the projectile's depth, Å", "its kinetic energy, eV", "its nearest atom, Å", "the slab's kinetic energy, eV", "the potential energy, eV"], "rows": [[1.3, -4.36, 6.86, "Pt 4.47", 0.0, -0.06], [24.0, -3.74, 6.9, "Pt 3.87", 0.0, -0.11], [44.4, -3.17, 6.88, "Pt 3.38", 0.0, -0.09], [65.0, -2.61, 6.55, "Pt 2.95", 0.0, 0.24], [86.6, -2.06, 5.11, "Pt 2.38", 0.07, 1.6], [107.6, -1.73, 1.05, "Pt 2.09", 1.48, 4.3], [130.2, -1.82, 1.09, "Pt 2.49", 3.25, 2.44], [172.2, -2.34, 1.79, "Pt 3.20", 2.52, 2.47], [208.2, -2.87, 1.94, "Pt 3.55", 1.75, 3.06], [244.2, -3.41, 1.93, "Pt 3.94", 1.56, 3.12], [280.2, -3.94, 1.88, "Pt 4.35", 1.64, 2.69], [322.2, null, null, null, 1.94, 2.12], [364.2, null, null, null, 2.4, 1.3]]}}, "the_hardest_collision": {"about": "The step with the greatest force on the projectile, before anything had left. Its potential energy counts from the slab at rest and the projectile far away, and is a single point in each method on r²SCAN's structures. ", "fs": 107.6, "depth_Å": -1.73, "nearest_atom": "Pt", "distance_Å": 2.09, "r²SCAN_force_eV_per_Å": 15.8, "the_projectile's_kinetic_energy_eV": 1.05, "potential_energy_eV": {"r²SCAN": 4.3, "r²SCAN+rVV10": 3.96, "PBEsol": 3.65, "RPBE": 5.2}, "the_methods'_spread": "1.55 eV, which is 23% of the impact's energy"}, "starting_structure": {"about": "36 atoms at and beneath the first contact, relaxed in r²SCAN. All places are in Cartesian Å, with x and y from the aim, and z from the host's top. The line of flight crosses x = y = 0 at z = 2.00.", "cell": [[14.422, 2.776, 0.0], [-9.615, 11.102, 0.0], [0.0, 0.0, 23.0]], "atoms": ["Pt -1.39 -0.91 0.00", "Pt -1.39 1.87 0.00", "Pt 1.01 -2.30 0.00", "Pt -3.80 0.48 0.00", "Pt 3.41 1.87 0.00", "Pt -3.80 3.25 0.00", "Pt 1.01 -5.07 0.00", "Pt 3.42 -3.68 0.00", "Pt 1.01 0.48 0.00", "Pt 1.01 3.25 0.00", "Pt -1.39 -3.68 0.00", "Pt -3.80 -2.30 0.00", "Pt 3.42 -0.91 0.00", "Pt -1.39 4.64 0.00", "Pt -6.20 -0.91 0.00", "Pt -6.20 1.87 0.00", "Pt 0.21 -0.91 -2.33", "Pt -2.19 0.48 -2.33", "Pt 0.21 1.87 -2.33", "Pt -2.19 -2.29 -2.33", "Pt 2.62 0.48 -2.33", "Pt -2.19 3.26 -2.33", "Pt 0.21 -3.68 -2.33", "Pt 2.61 -2.29 -2.33", "Pt -4.59 -0.91 -2.33", "Pt -4.60 1.87 -2.33", "Pt 2.62 3.26 -2.33", "Pt 0.21 4.65 -2.33", "Pt -2.19 -5.07 -2.33", "Pt -0.59 0.48 -4.62", "Pt -0.59 -2.29 -4.62", "Pt 1.81 -0.90 -4.62", "Pt -2.99 -0.90 -4.62", "Pt 1.81 1.87 -4.62", "Pt -2.99 1.87 -4.62", "Pt -0.59 3.26 -4.62"]}, "run_times": ["r²SCAN relaxation in VASP (140 atoms): 4,048 s on 32 vCPUs (AMD EPYC).", "single points of a free atom or molecule in VASP, in several spin states (r²SCAN) (1 atoms): 139 s on 16 vCPUs (AMD EPYC).", "a leg of a r²SCAN trajectory in VASP, 2 runs (141 atoms): 4,415 to 12,211 s each on 32 vCPUs (AMD EPYC, Intel Xeon).", "single points in VASP (r²SCAN, r²SCAN+rVV10, PBEsol, RPBE), 2 runs (140 to 141 atoms): 877 to 1,139 s each on 32 vCPUs (AMD EPYC, Intel Xeon).", "single points of a free atom or molecule in VASP, in several spin states (r²SCAN, r²SCAN+rVV10, PBEsol, RPBE) (1 atoms): 111 s on 16 vCPUs (AMD EPYC).", "r²SCAN single point in VASP, with Bader's charges by critic2 (140 atoms): 1,088 s on 32 vCPUs (Intel Xeon)."]}